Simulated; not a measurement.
{"formula": "BaSe", "space_group": "Fm-3m", "property": "the gap and the moments in a hybrid functional", "method": {"name": "a hybrid functional, starting from the crystal as relaxed in r²SCAN+rVV10", "program": "dft", "settings": {"hybrid": "PBE0"}, "run_in": "PBE0", "as_run": ["The DFT code calculated the crystal as relaxed in r²SCAN+rVV10, with no atom moved, in PBE0, which has 25% exact exchange at every range, with the rest of exchange and correlation from PBE."], "in_general": "Bands and any moments are made self-consistent in the hybrid from the ground state's magnetic order, with atoms held and without spin–orbit coupling. The less a crystal screens, the more exact exchange it needs. In our tests against 125 nonmagnetic solids' measured gaps, HSE06 was mostly nearer where PBE0 gave under 5 eV, which averaged 0.5 too wide. PBE0 was nearer above. Beyond 6.5 eV both fell short. The DFT code gives the levels and the moments, and our own scripts find the band edges among them."}, "notes": ["The DFT code calculated the crystal as relaxed in r²SCAN+rVV10, with no atom moved, in PBE0, which has 25% exact exchange at every range, with the rest of exchange and correlation from PBE."], "values": {"band_gap_by_PBE0_in_eV": 3.48}, "structure": {"cell": {"a": 6.608}, "sites": [["Ba", "4a", 0, 0, 0], ["Se", "4b", 0.5, 0.5, 0.5]], "relaxed_in": "r²SCAN+rVV10", "starting_structure": "a measured one from the Crystallography Open Database"}, "notes_on_the_results": {"notes": ["Band gap (PBE0): 3.48 eV, indirect, from Γ to X. The least direct gap is 3.72 eV, at X. r²SCAN+rVV10's own gap is 2.31 eV, and its least direct gap is 2.51 eV."]}, "run_times": {"this_calculation": ["PBE0 single point with band energies (2 atoms, 5×5×5 k-mesh, bands at 2 k-points): 22 s on 16 vCPUs (Intel Xeon)."]}}